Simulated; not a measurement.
{"formula": "UCo2Zn20", "space_group": "Fd-3m", "property": "Bader charges", "method": {"name": "r²SCAN, with Bader's analysis of the density", "program": "our DFT code", "known_error": "In our tests on over 100 crystals, our DFT code's and VASP's mean charges of an element differed by 0.01 e in the median, and by about 0.3 e at most, in perchlorates, where our DFT code's match a calculation with all the electrons."}, "notes": ["Sites are numbered by element in the order of the structure's list, and are given only where an element's atoms differ by 0.05 e or more.", "A Bader charge is not an oxidation state: in a salt it's usually smaller, and in an alloy it also counts how the atoms share the space.", "Our own script averages the atoms' charges, and gives any maximum of the density on a bond between two like atoms of a non-metal or metalloid to those atoms.", "Electrons between the atoms, as in an electride, count as an atom's unless the density has a maximum there.", "The values leave out spin–orbit coupling.", "The remaining notes are on the crystal's structure and ground state.", "r²SCAN puts the magnetic metals Cr, Fe and Co too low in energy beside many of their compounds, so one that has been made can seem unstable, most of all where that element is among its competing phases.", "A partly filled 5f shell has several states in r²SCAN, and a calculation can end in one that is up to 0.1 eV per atom above the lowest, with another gap and another ranking of the magnetic orders. In our tests, r²SCAN's volumes for metals with moments on uranium ran from 4% too small to 7% too large.", "DFT can miss strong correlation in the 5f bands of uranium, so the real states at the Fermi level may be quite different.", "r²SCAN can give a metal moments that are too large, or that the real one lacks, and can choose the wrong order."], "caution": "The crystal's structure or ground state is in some doubt; see the notes after the results.", "structure": {"origin_choice": 2, "cell": {"a": 13.881}, "sites": [["U", "8a", 0.125, 0.125, 0.125], ["Co", "16d", 0.5, 0.5, 0.5], ["Zn", "16c", 0, 0, 0], ["Zn", "48f", 0.4891, 0.125, 0.125], ["Zn", "96g", 0.0588, 0.0588, 0.3268]], "relaxed_in": "r²SCAN", "starting_structure": "a calculated one from the Materials Project"}, "values": {"mean_charges_e": {"U": 1.21, "Co": -0.43, "Zn": -0.02}, "charges_of_unlike_sites_e": {"Zn1": -0.11, "Zn2": 0.04, "Zn3": -0.03}, "mean_basin_volumes_Å3": {"U": 21.2, "Co": 12.8, "Zn": 14.4}}, "ground_state": {"method": "r²SCAN", "program": "our DFT code", "energy_above_hull_meV_per_atom": 11, "magnetic_order": "ferrimagnetic", "kind_of_order_is_decided_in_this_method": false}, "notes_on_the_results": {"notes": ["The remaining notes are on the crystal's structure and ground state.", "The ground state's moments on uranium are the spins alone, without the orbital moments that spin–orbit coupling brings. The real moments on uranium, and their order, may be quite different, and in many such metals they vanish.", "The magnetic order is undecided, since an order that lay near or below parallel spins in rougher runs has no final run on this structure.", "A distortion to a lower symmetry shifts atoms by up to 0.03 Å, which is averaged out in the structure that is given."]}, "run_times": {"this_property": ["Our DFT code, r²SCAN single point with Bader charges (92 atoms, 64 k-points, spin-polarised): 11 min on 32 vCPUs (AMD EPYC)."]}}